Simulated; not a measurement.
{"formula": "Ba2Mg12Ge7", "space_group": "P-3", "property": "dielectric response", "method": {"name": "r²SCAN perturbation theory, at 0 K", "program": "dft", "known_error": "In our tests against measurements, in r²SCAN, electronic permittivities of main-group and closed-shell compounds were typically 4% too high (65 crystals)."}, "notes": ["In our tests on crystals that have gaps under 1.5 eV and no Pb or Bi, the electronic permittivity was up to 40% off.", "The indices and the reflectance, at normal incidence, hold well below the gap and above the vibrations, and the polarisability is by Clausius and Mossotti's relation. A single permittivity is a mean over directions, and the single index and the reflectance follow from the mean electronic permittivity. The principal indices are listed lowest first, and the birefringence is their spread.", "Tensors have x along a and y in the plane of a and b, and a Born tensor is that of the atom at its site's listed position, with a row for each direction of the field. An element's sites are numbered in the structure's order.", "The listed frequencies are harmonic, at Γ and transverse, with each degenerate set given once, and a negative one is imaginary. Stability away from Γ wasn't calculated."], "caution": "Some of these results are doubtful; see the notes after them.", "values": {"static_permittivity": null, "electronic_permittivity": 20.4, "ionic_permittivity": null, "refractive_index": 4.52, "principal_refractive_indices": [4.441, 4.441, 4.663], "birefringence": 0.222, "reflectance_below_the_gap": 0.406, "electronic_polarisability_Å3_per_formula_unit": 97.9, "static_permittivity_tensor": null, "electronic_permittivity_tensor": [[19.7, 0, 0], [0, 19.7, 0], [0, 0, 21.7]], "born_charges_e": [{"site": "Ba", "mean": 3.12, "tensor": [[3.08, -0.16, 0], [0.16, 3.08, 0], [0, 0, 3.19]]}, {"site": "Mg1", "mean": 1.58, "tensor": [[1.68, -0.59, 0.05], [-0.25, 1.64, -0.01], [0.08, -0.04, 1.41]]}, {"site": "Mg2", "mean": 1.95, "tensor": [[1.68, 0.5, -0.05], [0.07, 1.89, 0.18], [-0.03, 0.22, 2.26]]}, {"site": "Ge1", "mean": -3.94, "tensor": [[-4.16, -0.53, 0], [0.53, -4.16, 0], [0, 0, -3.5]]}, {"site": "Ge2", "mean": -3.9, "tensor": [[-3.56, 0.02, -0.07], [-0.17, -4.0, 0], [-0.07, -0.04, -4.16]]}], "infrared_active_frequencies_cm-1": [-42, 86, 88, 96, 96, 107, 132, 142, 147, 159, 189, 199, 212, 216, 228, 229, 235, 264, 294, 311], "permittivity_that_each_adds": null, "other_optical_frequencies_cm-1": [75, 75, 98, 108, 123, 127, 138, 145, 156, 188, 192, 205, 222, 222, 240, 245, 246, 255, 279, 287], "highest_polar_longitudinal_frequency_cm-1": 311}, "structure": {"cell": {"a": 11.098, "c": 4.438}, "sites": [["Ba", "2d", "1/3", "2/3", 0.2423], ["Mg", "6g", 0.0503, 0.4285, 0.7479], ["Mg", "6g", 0.1099, 0.2535, 0.2403], ["Ge", "1a", 0, 0, 0], ["Ge", "6g", 0.1133, 0.7038, 0.7445]], "relaxed_in": "r²SCAN", "starting_structure": "a calculated one from the Alexandria database"}, "ground_state": {"method": "r²SCAN", "program": "dft", "energy_above_hull_meV_per_atom": 15, "magnetic_order": "none"}, "notes_on_the_results": {"notes": ["The least direct gap is only 0.57 eV in r²SCAN, whose gaps are usually too narrow, so the electronic permittivity and the figures that grow with it may be too large. In our tests r²SCAN's ε∞ was 7% above measurement in GaAs, but 29% in Cu₂O, whose band edge has d states.", "The static permittivity is too unsure to count as a result. A vibration at Γ is imaginary, at 42i cm⁻¹, so in r²SCAN the crystal would distort, unless zero-point motion or heat holds it. The ions' response holds only at a minimum. Moving the atoms along the vibration at 42i cm⁻¹ would lower the space group to P3. From the electrons and the real vibrations alone, the static permittivity would be 30.3 in the plane of a and b and 36.0 along c, with a mean of 32.2. That leaves out a polar vibration that came out imaginary or at zero, so a real crystal's value may be far higher for a field along that vibration's dipole.", "The lowest optical vibration's kinetic energy is 75% Ge and 24% Mg, and the highest one's 95% Mg.", "By site, the lowest vibration's kinetic energy is 73% Ge1 and 22% Mg2.", "The structure's symmetry forbids piezoelectricity.", "The remaining notes are on the crystal's structure and ground state.", "In r²SCAN, a gap as narrow as this crystal's is often half the real one, or less."]}, "run_times": {"this_property": ["r²SCAN DFPT Γ-point phonons, permittivity and Born charges with their ground state (21 atoms, 84 k-points, 324-point k-mesh for the density and further k-points of its own for the field's response): 2.0 min on 16 vCPUs (AMD EPYC)."]}}